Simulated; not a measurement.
{"formula": "RbAu3Se2", "space_group": "P-3m1", "property": "band gap", "method": {"name": "HSE06, without phonons or spin–orbit coupling, but for the values that name the coupling", "program": "dft", "known_error": "In our tests on 150 semiconductors to which it gave 1 to 4 eV, HSE06 missed the measured gap by 0.3 eV on average, and was up to about 1 eV too narrow in ionic ones."}, "notes": ["HSE06's band edges were sought on its k-mesh, at points where the ground state's bands lie at or near their edges, and where its own levels pointed to a narrower gap. So a place that symmetry doesn't fix is usually taken from those bands, and is only rough.", "The change that spin–orbit coupling makes to the gap is from HSE06 made self-consistent with it.", "In our tests on 16 gaps under 4 eV, HSE06 with the coupling was 0.2 eV narrower than measured on average, and it can be 1 eV narrower in an ionic crystal.", "Coordinates of k are in the reciprocal axes of the conventional cell."], "values": {"band_gap_eV": 1.94, "gap_type": "indirect", "valence_top_at": "A", "conduction_bottom_at": "near k = (0, 0, 0.12)", "least_direct_gap_eV": 2.55, "least_direct_gap_at": "near k = (0, 0, 0.17)", "band_gap_with_spin_orbit_eV": 1.72, "least_direct_gap_with_spin_orbit_eV": 2.28}, "structure": {"cell": {"a": 6.076, "c": 5.223}, "sites": [["Rb", "1a", 0, 0, 0], ["Au", "3f", 0.5, 0, 0.5], ["Se", "2d", "1/3", "2/3", 0.1691]], "relaxed_in": "r²SCAN+rVV10", "starting_structure": "a measured one from the Crystallography Open Database"}, "ground_state": {"method": "r²SCAN+rVV10", "program": "dft", "energy_above_hull_meV_per_atom": 24, "band_gap_eV": 1.53, "band_gap_with_spin_orbit_eV": 1.3, "magnetic_order": "none"}, "run_times": {"this_property": ["HSE06 single point with band energies, 2 runs (6 atoms): 15 s (36 k-points, bands at 3 k-points) and 29 s (80 k-points, bands at 5 k-points) on 16 vCPUs (AMD EPYC).", "HSE06+SOC single point with band energies (6 atoms, 36 k-points, bands at 3 k-points): 84 s on 16 vCPUs (AMD EPYC).", "Together these used 34 vCPU-minutes."]}}